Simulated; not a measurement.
{"formula": "C16H11N4O3Re", "space_group": "P-1", "property": "spin–orbit splittings at the band edges", "method": {"name": "r²SCAN with spin–orbit coupling", "program": "dft", "known_error": "In our tests on 11 semiconductors with no atom heavier than tellurium, r²SCAN's split-off energies were typically 5% under the measured ones (in Carrier and Wei, arXiv:cond-mat/0403409), while its gaps are usually too narrow, and its spin splittings have had only one test against measurement (Sakano et al., arXiv:1205.3005)."}, "notes": ["The bands, and so the gap, were made self-consistent with spin–orbit coupling, with no atom moved.", "The crystal has an inversion, which with time reversal keeps every level twofold, so no band's spins are split.", "Coordinates of k are in the reciprocal axes of the conventional cell."], "caution": "The crystal's structure or ground state is in some doubt; see the notes after the results.", "structure": {"cell": {"a": 7.726, "b": 7.76, "c": 12.419, "alpha": 90.67, "beta": 100.36, "gamma": 92.07}, "sites": [["Re", "2i", 0.0945, 0.3161, 0.3423], ["C", "2i", 0.02, 0.779, 0.5454], ["C", "2i", 0.0266, 1, 0.1915], ["C", "2i", 0.0579, 0.117, 0.8884], ["C", "2i", 0.0632, 0.4989, 0.6804], ["C", "2i", 0.1477, 0.4485, 0.1094], ["C", "2i", 0.2068, 0.8163, 0.8458], ["C", "2i", 0.2055, 0.9802, 0.2522], ["C", "2i", 0.2193, 0.0782, 0.9502], ["C", "2i", 0.2437, 0.455, 0.4519], ["C", "2i", 0.2929, 0.9232, 0.9298], ["C", "2i", 0.3135, 0.8515, 0.2274], ["C", "2i", 0.4013, 0.43, 0.2147], ["C", "2i", 0.4244, 0.4861, 0.1134], ["C", "2i", 0.4325, 0.1, 0.3826], ["C", "2i", 0.4527, 0.023, 0.6395], ["C", "2i", 0.4867, 0.8503, 0.2818], ["O", "2i", 0.0886, 0.8343, 0.4769], ["O", "2i", 0.1584, 0.3872, 0.7012], ["O", "2i", 0.3312, 0.5395, 0.5194], ["N", "2i", 0.051, 0.8532, 0.7857], ["N", "2i", 0.2239, 0.406, 0.2119], ["N", "2i", 0.2629, 0.4979, 0.0465], ["N", "2i", 0.2652, 0.1028, 0.3301], ["H", "2i", 0.0026, 0.7636, 0.0964], ["H", "2i", 0.0062, 0.4423, 0.0824], ["H", "2i", 0.2624, 0.6963, 0.8268], ["H", "2i", 0.2835, 0.1686, 1.0135], ["H", "2i", 0.2649, 0.755, 0.1646], ["H", "2i", 0.3184, 0.0183, 0.5951], ["H", "2i", 0.4146, 0.8815, 0.9779], ["H", "2i", 0.4276, 0.2478, 0.7378], ["H", "2i", 0.4537, 0.4804, 0.914], ["H", "2i", 0.475, 0.2014, 0.4432], ["H", "2i", 0.4965, 0.4109, 0.2882]], "relaxed_in": "r²SCAN+rVV10", "starting_structure": "a measured one from the Crystallography Open Database"}, "values": {"r²SCAN_gap_without_the_coupling_eV": 1.95, "r²SCAN_gap_with_the_coupling_eV": 1.94, "valence_top_at": "zone-boundary point k = (0, 0.5, −0.5)", "conduction_bottom_at": "zone-boundary point k = (0, 0.5, −0.5)", "valence_spin_splitting_meV": 0, "valence_spin_splitting_coefficient_α_eV_Å": 0, "conduction_spin_splitting_meV": 0, "conduction_spin_splitting_coefficient_α_eV_Å": 0}, "ground_state": {"method": "r²SCAN+rVV10", "program": "dft", "energy_above_hull_meV_per_atom": 215, "magnetic_order": "none"}, "notes_on_the_results": {"notes": ["Without the coupling, neither edge is a threefold level that lies clear of the other bands, so no split-off energy is given.", "The remaining notes are on the crystal's structure and ground state.", "In our tests on crystals of molecules, so narrow a gap in r²SCAN+rVV10 was typically 25 to 40% narrower than HSE06's."]}, "run_times": {"this_property": ["r²SCAN single point, 2 runs (70 atoms): 6 s (12 k-points) and 44 s (60 k-points) on 16 vCPUs.", "r²SCAN single point with band energies, 2 runs (70 atoms, 12 k-points): 6 s (bands at 7 k-points) and 70 s (bands at 65 k-points) on 16 vCPUs.", "r²SCAN+SOC single point with band energies (70 atoms, 12 k-points, with a search for the band edges over many further k-points): 51 s on 16 vCPUs (Intel Xeon).", "Together these used 47 vCPU-minutes."]}}